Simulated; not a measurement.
{"step": "Co(CO)3(NO)* → Co(CO)2(NO)* + CO*", "covered_by": "CH3CH(CH2)CH3*, 2 in the cell, or 2.2 a nm²", "abbreviations": {"CH3CH(CH2)CH3": "isobutyl, C4H9"}, "face": "CoAl(110)", "about": "Part of a network of reactions for the thermal atomic layer deposition of CoAl on itself. The slab was cut from the crystal at rev-vdW-DF2's lattice (a = 2.839 Å), and is 6.2 Å thick, with its lowest 50% of atoms held and Al and Co outermost. It's the face that NiAl and RhAl have lowest in rev-vdW-DF2, and its surface energy is 5% above that of CoAl's own lowest, (210), at the middle of the film's range of chemical potentials. In rev-vdW-DF2's tests of this slab with Cl, CO and an adatom, a finer k-mesh than the energies' moved an energy of adsorption by up to 0.02 eV (0.8%), a wider cell (where the site was the same) by 0.006 eV (0.3%), and more held layers by 0.04 eV (1.9%), where the percentages are of those energies' mean size. The clean slab has no moment in rev-vdW-DF2, but r²SCAN+rVV10 has a magnetic state that is 41 meV an atom lower, which isn't used.", "method": "Plane-wave PAW DFT in our DFT code. rev-vdW-DF2 made the structures and vibrations, from starts that learned potentials proposed, and r²SCAN+rVV10, optB88-vdW and RPBE are single points on those structures. optB88-vdW is close kin to rev-vdW-DF2, so their agreement shows little. RPBE has no dispersion, so it binds large fragments too weakly, to the slab and to each other. A star marks what is adsorbed. Energies are electronic, with no zero-point energy unless they say so. PET-MAD ran with D3 dispersion. The slab is Al32Co32, with its lowest 32 atoms held, in a cell of 0.91 nm² by 25 Å, with a dipole correction. Its k-mesh is 2×2 shifted for structures and 3×3 shifted for energies, which are extrapolated from a Gaussian smearing of 0.2 eV. Each energy had a search for lower electronic states. rev-vdW-DF2's also tested for a magnet, and the other methods have spin only where it found one. In a bond or a structure the slab's atoms are marked (s) and the layer's (l), and z is from the slab's highest atom under the layer alone. Atoms count as bonded within 1.22 times the sum of their covalent radii plus 0.1 Å, and hollows of different stacking aren't told apart. Wavenumbers are with the slab held still, so by the reduced mass the stretch of a bond to one of its atoms is too low, by up to about half where that atom is much the lighter. The layer is held still too, so the stretch of a heavy atom's bond to one of its light atoms can be several times too low. The layer's copies are spectators, and whatever the equation names is added to them. Every structure has that same count, which stay whole on the slab but are arranged anew, and its energy is taken against the layer alone, as its own search arranged it, which needn't be the lowest way. What is added can squeeze the spectators into the rest of a small cell, which can cost more than on a wide face at this coverage. Only a metal atom that is added, bare or in a complex, may bond to spectators, and not if one of its ligands is their like. Any other bond to one counts as another species, and so as another step. Whether such a layer would form, or last at a process's temperature, isn't tested here. Each reactant and product is at its lowest found, in a cell of its own with the whole layer. But Co(CO)3(NO)* was sought by landing the free molecule, so a lower form may lie behind a barrier. A path may pass through such a form, and the values still count from the given one.", "the_layer_alone_in_rev-vdW-DF2": {"copies_by_their_bonds": {"C to 1 Al and 2 Co": 2}}, "search": "The learned potential PET-MAD began 18 scans and 40 guesses with the bonds half made, tried tops in 80 further arrangements of the spectators, and refined the lowest. DFT tried 4 of its lowest paths, and a lower one may exist. Moves between sites, of the spectators too, are taken to be faster than the step.", "known_errors": ["Against 15 barriers of small molecules on Ru, Rh, Ir and NiAl, derived from measurements (three are those of functionals that match molecular beams, one of them RPBE), the mean absolute error was 0.41 eV (46% of the mean size) in rev-vdW-DF2, 0.50 (55%) in r²SCAN+rVV10, 0.35 (39%) in optB88-vdW and 0.16 (18%) in RPBE. On average rev-vdW-DF2 put the 7 from the gas 0.56 eV (77%) too low, the 5 splittings on the surface 0.29 eV (31%) too low and the 3 recombinations 0.28 eV (22%) too high. In rev-vdW-DF2, 29 differences between them of over 0.2 eV (0.87 on average) were 58% off, and 86% had the right sign. So rev-vdW-DF2 missed our pass mark (0.2 eV and 25%, with differences under 50% off and 85% right in sign). RPBE met it. Trends between faces are barely tested. No measured case had a halogen, a precursor or a large ligand, or was on Mo or a silicide.", "In all 26 whole reactions that were checked against tabulated enthalpies (of metal halides, carbonyls and RuO₄), all four methods put the way from the gaseous precursor to the film too far uphill, by a mean 1.6 to 1.9 eV a molecule (47% to 57% of the mean size). Their spread doesn't show this error, and how it's shared among the steps is unknown.", "That check is of clean faces. Among spectators only two values were checked, water's binding among O on Ru and CO's barrier to burning among O on Rh (with 0.44 of a layer, against the measured 0.5), and the mean absolute error was 0.18 eV (20% of the mean size) in rev-vdW-DF2, 0.33 (37%) in r²SCAN+rVV10, 0.18 (21%) in optB88-vdW and 0.27 (30%) in RPBE. These are too few for a pass.", "A lower arrangement may exist. A fragment that is no step's reactant has seldom had such a start.", "Of 161 random states and tops on covered faces, a search twice as long from another seed found one lower by over 0.1 eV for 29 (18%), by 1.12 eV at most, and only a higher one for 25. It found one for 1 of the 2 that had none.", "In 14 random cases with no spin in the narrower cells, VASP's r²SCAN+rVV10 gave the saddles' heights over their two ends within 0.008 eV of this program's on average (1.0% of their mean size), and 0.04 eV at worst."], "outcome": "The top is a saddle that was converged on DFT's forces, with a negative curvature along its mode. DFT relaxations from its two sides gave the structures before and after it. Those could stop at 0.05 eV/Å, so either may be a shelf and no true minimum. The saddle's mode hardly changes the reacting Co–C distance, so it's mainly another motion, such as a turn, a slide or an approach to the slab.", "top_above_the_reactants_eV": {"covered": {"rev-vdW-DF2": 0.01, "r²SCAN+rVV10": 0.03, "optB88-vdW": 0.01, "RPBE": -0.02, "range": "0.05 eV, of values near zero (0.02 eV without RPBE)"}}, "top_above_the_free_molecule_eV": {"covered": {"rev-vdW-DF2": -2.89, "r²SCAN+rVV10": -3.34, "optB88-vdW": -2.96, "RPBE": -0.77, "range": "2.57 eV, 103% of their mean size (0.45 eV without RPBE)", "signs": "agree"}, "clean": {"r²SCAN+rVV10": -3.12, "optB88-vdW": -2.65, "RPBE": -1.1}}, "rise_of_the_top_from_the_clean_face_eV": {"r²SCAN+rVV10": -0.22, "optB88-vdW": -0.3, "RPBE": 0.32, "signs": "differ, but only by RPBE's"}, "rates": {"about": "By transition-state theory, at kT/h over the highest in free energy of the top and the two sides, with no tunnelling, diffusion or count of equivalent paths. Where two fragments meet, a constant is per site, and is to be multiplied by both coverages. The adsorbate's atoms vibrate harmonically on a rigid slab, with imaginary modes and those under 50 cm⁻¹ raised to that, which understates the entropy of what is loosely bound. They leave out the layer's own vibrations and the entropy of its arrangements. The products apart have no energy here, so no rise to them is counted.", "°C": [200, 300, 400], "forward": {"rev-vdW-DF2_zero_point_change_to_the_top_eV": -0.01, "rev-vdW-DF2_prefactor_over_the_top_at_300_°C_per_s": "4.3e+12", "log10_rate_constant_per_s": {"rev-vdW-DF2": [12.6, 12.6, 12.7], "r²SCAN+rVV10": [12.4, 12.5, 12.5], "optB88-vdW": [12.6, 12.6, 12.6], "RPBE": [12.9, 12.9, 12.9], "range": [0.5, 0.4, 0.4], "range_without_RPBE": [0.2, 0.1, 0.2]}}, "from_the_gas": {"about": "Of an ideal gas that is trapped at every collision, and then either leaves or takes this step, on 15 sites a nm². It assumes a free way to where the path begins, which may be a ready hole in the layer, so the real chance may be orders of magnitude lower.", "collisions_per_site_and_s_at_10_Pa": [6100.0, 5600.0, 5100.0], "log10_chance_per_collision_if_the_way_in_is_free": {"rev-vdW-DF2": [0.0, 0.0, 0.0], "r²SCAN+rVV10": [0.0, 0.0, 0.0], "optB88-vdW": [0.0, 0.0, 0.0], "RPBE": [0.0, -0.4, -1.1], "range": [0.0, 0.4, 1.1], "range_without_RPBE": [0.0, 0.0, 0.0]}}}, "in_rev-vdW-DF2": {"apart": {"Co(CO)3(NO)*": "Co to 2 Al and 2 Co; C to 1 Al and 1 Co; O to 1 Al (×2); N to 1 Al and 1 Co"}, "along_the_path": {"before": {"eV_against_the_top_on_the_structures_mesh": -0.01, "parting_Co1–C6_Å": 1.9, "bonded": "Co to 2 Al and 2 Co; C to 1 Al and 1 Co; O to 1 Al (×2); N to 1 Al and 1 Co"}, "top": {"eV_against_the_top_on_the_structures_mesh": 0.0, "parting_Co1–C6_Å": 1.95, "bonded": "Co to 2 Al and 2 Co; C to 1 Al and 1 Co; O to 1 Al (×2); N to 1 Al and 1 Co"}, "after": {"eV_against_the_top_on_the_structures_mesh": -0.38, "parting_Co1–C6_Å": 3.32, "bonded": "Co to 2 Al and 2 Co; C to 1 Al and 2 Co; N to 1 Al and 1 Co; O to 1 Al"}}, "at_the_top": {"bonds_to_the_slab_Å": {"Co1–Co(s)": [2.61, 2.61], "Co1–Al(s)": [2.86, 2.87], "C6–Co(s)": [1.8], "C6–Al(s)": [2.42], "O7–Al(s)": [2.37], "N8–Co(s)": [1.73], "N8–Al(s)": [2.39], "O9–Al(s)": [1.99]}, "own_bonds_Å": {"Co1–C2": 1.78, "C2–O3": 1.16, "Co1–C4": 1.76, "C4–O5": 1.16, "Co1–C6": 1.95, "C6–O7": 1.22, "Co1–N8": 1.85, "N8–O9": 1.29}, "bader_charge_e": -1.72, "bader_charges_e": {"Co1": 0.52, "C2": 0.9, "O3": -1.13, "C4": 0.91, "O5": -1.13, "C6": 0.47, "O7": -1.19, "N8": -0.36, "O9": -0.71}, "work_function_eV": {"the_layer_alone": 3.95, "with_it": 4.58}, "wavenumbers_cm-1": "39i 55 70 79 88 95 121 146 156 229 314 331 348 379 417 432 446 455 494 512 521 581 691 1170 1556 1952 1988", "to_the_nearest_spectators_Å": ["O9–H(l) 2.45", "O7–H(l) 2.53"]}}, "notes": ["The two faces' tops are bound in unlike ways, so their difference includes a change of path."], "doubts": ["The barrier to getting through the layer from the gas has no estimate here, and may be what limits this step.", "Some of these results are doubtful; see the notes after them."], "notes_on_the_results": {"doubts": ["In rev-vdW-DF2 3 of 5 starts of Co(CO)3(NO)* didn't stay as they were. The lowest of those became CoN(CO)2* + CO* + O*, 2.78 eV below the given state, which may be short-lived.", "On PET-MAD 9 of 56 starts of Co(CO)3(NO)* broke up, so it may split where it reaches the slab, as most of those starts put it in a ready hole in the layer. Its state is only the lowest that stayed whole."]}, "run_times": ["a search for a fragment's layers with the learned potential PET-MAD (142 atoms): 4,165 s on 16 vCPUs (AMD EPYC).", "anneals by molecular dynamics, and relaxations with a learned potential, and not DFT (90 atoms): 176 s on one shared H100.", "relaxations with a learned potential, and not DFT (90 atoms): 3 s on one shared H100.", "rev-vdW-DF2 relaxation of a slab in our DFT code, 4 runs (90 atoms): 65 to 200 s each on 16 vCPUs (AMD EPYC).", "rev-vdW-DF2 single point on a slab in our DFT code, with a search for lower electronic states, 3 runs (90 to 99 atoms): 23 to 336 s each on 16 vCPUs (AMD EPYC, Intel Xeon).", "a search for a fragment's poses with the learned potential PET-MAD (73 atoms): 1,857 s on 16 vCPUs (AMD EPYC).", "a search for a step's saddles with the learned potential PET-MAD, 2 runs (73 to 99 atoms): 1,135 to 1,927 s each on 16 vCPUs (AMD EPYC).", "a search for a fragment's poses among spectators with the learned potential PET-MAD (99 atoms): 1,095 s on 16 vCPUs (AMD EPYC).", "rev-vdW-DF2 search for a saddle and its ends in our DFT code, with the learned potential PET-MAD choosing the steps (99 atoms): 2,055 s on 16 vCPUs (AMD EPYC).", "r²SCAN+rVV10 single point on a slab in our DFT code, with a search for lower electronic states, 2 runs (90 to 99 atoms): 101 to 118 s each on 16 vCPUs (AMD EPYC).", "optB88-vdW single point on a slab in our DFT code, with a search for lower electronic states, 2 runs (90 to 99 atoms): 42 to 44 s each on 16 vCPUs (AMD EPYC).", "RPBE single point on a slab in our DFT code, with a search for lower electronic states, 2 runs (90 to 99 atoms): 29 to 32 s each on 16 vCPUs (AMD EPYC).", "rev-vdW-DF2 force constants of an adsorbate by finite differences in our DFT code, 2 runs (99 atoms): 262 to 356 s each on 16 vCPUs (AMD EPYC)."]}